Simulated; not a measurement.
{"film": "amorphous InGaZnO₄ of low density (5.53 g/cm³)", "defect": "one added H", "method": "Plane-wave PAW DFT in VASP 6.6.1, with the potentials In_d, Ga_d_GW, Zn, O and H, at 450 eV, in a periodic amorphous cell of about 72 metal atoms, made self-consistent at the one k-point (¼, ¼, ¼). Each run begins with a rough one in PBEsol, which in a charged cell gives a BRMIX warning, as it starts from neutral atoms. Every run is a single point at a structure that r²SCAN relaxed in our DFT code, in a cell that a learned potential had quenched. A defect's structure is a minimum from a search about one site. It needn't be the lowest there, nor its charge the stable one. The cell has one defect for about 100 O, and a uniform background cancels any charge. Its O are matched to the perfect film's by the least movement, which also names any vacant site, and a distance from the defect is from the nearest of that site and its H. r²SCAN and LAK are meta-GGAs, and HSE06 is a screened hybrid. A quadrupole coupling, as NMR sees it, is C_Q = eQV_zz/h, where V_zz is the largest principal value in size of the electric field gradient at the nucleus, with the atoms at rest and no spin. η is that tensor's asymmetry, from 0 to 1, and near 1 the sign of C_Q means little. Q is 2.85783 for ²H, −25.58 for ¹⁷O, 772 for ¹¹⁵In, 107 for ⁷¹Ga and 122 for ⁶⁷Zn, in mb (Pyykkö, Mol. Phys. 116, 1328, 2018), the last good to 8%. The cores are frozen, so their polarisation is left out. The atoms described are any H, any hydroxyl's O, the nearest metal to any H on metal and, where electrons are trapped, the nearby metal or pair of metals whose spheres gain most s electrons in r²SCAN. Beside an H, those must also match the metals that hold the electrons in our DFT code. If that leaves no O or no metal, the most changed one is added, which is that within 4 Å whose 1s level the defect moves most, up or down. In, Ga and Zn count as bonded to O within 2.65, 2.35 and 2.5 Å, and to H within 2.45, 2.2 and 2.25, and H to O within 1.3.", "film's_making": "The film is modelled by 8 cubic, periodic and stoichiometric cells of 168 atoms, with no surface and no hydrogen of their own. A learned potential cooled each from a melt, at 10 K/ps from 1,900 to 700 K, in a swollen box that it then released, which left it less dense, with wider voids. r²SCAN relaxed the cells to zero pressure, though a cube keeps a shear stress of about 1 GPa, and aged them: it put a vacancy (neutral, and +2) or a proton at each O, or a hydride beside each metal atom, relaxed, undid that and relaxed again, and kept any form that was over 0.04 eV lower with no O–O or metal–metal bond. A wider search can still find lower ones. A sputtered or ALD film isn't made so, and its structure may differ.", "known_errors": "Against PySCF's r²SCAN with all electrons in 11 small molecules, the gradients at In, Ga and Zn were on average 10 to 12% too small with the usual potentials, and 2 to 4% with semicore ones, which free the next s and p shells. With either they were about 4% too small at O, and 3% too large at H. In four cells of amorphous InGaZnO₄, semicore potentials raised In's by 10%, Ga's by 9% and Zn's by 4%. No value here is corrected for that. In five defects' cells with the usual potentials, a cutoff of 600 eV or four k-points moved an element's in r²SCAN by under 1% on average. No larger cell was tried, and no second code has repeated a film.", "lab_check": "Against seven measured couplings of Zn, Ga and O in crystalline oxides and hydroxides, r²SCAN's median miss was 20%, which misses our bar of 15%, LAK's 20% and HSE06's 18%. r²SCAN's were 20 to 26% too small at three Ga, 43% at the one Zn, and up to 17% too large at three O. With semicore potentials, which we tried afterwards, its median miss was 18%. We found none at In or H, or in a film.", "series": "Quadrupole couplings: added H atoms in amorphous InGaZnO₄ of low density (5.53 g/cm³)", "cell": {"name": "cell 6, site 156", "atoms_with_no_defect": "In24 Ga24 Zn24 O96", "side_Å": 13.27, "film's_density_g/cm³": 5.53}, "charge": "+1", "hydrogen_is": "a hydroxyl", "atoms_within_4_Å_of_the_defect_or_described_below,_by_their_numbers_in_this_cell,_xyz_in_Å": "H 168: 0.00 0.00 0.00; O 156: 0.60 0.46 0.60; O 133: -0.77 -1.92 0.84; Zn 61: 2.23 -0.78 0.47; In 23: 0.83 2.50 -0.07; O 73: 1.84 -1.26 -1.47; In 22: -0.55 -0.77 2.55; O 95: -0.77 -0.05 -2.64; Ga 47: -2.18 -1.91 -0.33; O 131: -1.24 2.63 0.39; O 94: 1.58 -1.54 2.21; O 163: -3.16 -0.45 -0.90; In 3: 0.17 -1.92 -2.76; O 113: 2.85 1.83 -0.55; O 107: -2.48 0.04 2.44; Zn 67: 0.76 -3.25 1.38; O 135: -1.36 -2.88 -1.71; Ga 25: -2.62 0.21 -2.56; In 5: -2.56 1.96 1.79; Zn 53: 3.05 0.46 -2.03; O 85: 0.16 3.22 -1.98; O 101: 1.57 2.90 1.90; Zn 58: -1.76 3.19 -1.33; In 10: 0.00 1.73 -3.47", "about_this_form": ["The film doesn't go back once this defect is undone, so its changes include a lasting rearrangement."], "nuclei": [{"nucleus": "²H of atom 168", "is": "a hydroxyl's H", "neighbours_(and_how_many_O_each_metal_has)": "nearest O at 0.968 and 2.24 Å; its O has Zn at 2.05 Å (4 O), In at 2.16 Å (6 O), In at 2.57 Å (6 O)", "C_Q_MHz": {"r²SCAN": 0.296, "LAK": 0.297, "HSE06": 0.299}, "η": {"r²SCAN": 0.01, "LAK": 0.01, "HSE06": 0.01}}, {"nucleus": "¹⁷O of atom 156", "is": "a hydroxyl's O", "neighbours_(and_how_many_O_each_metal_has)": "Zn at 2.05 Å (4 O), In at 2.16 Å (6 O), In at 2.57 Å (6 O); H at 0.968 Å", "from_the_defect_Å": 0.97, "in_the_perfect_film": "Zn at 1.98 Å (4 O), In at 2.15 Å (6 O), In at 2.40 Å (6 O), In at 2.40 Å (5 O)", "moved_from_there_Å": 0.94, "in_the_perfect_film_in_r²SCAN": {"C_Q_MHz": 3.9, "η": 0.78}, "C_Q_MHz": {"r²SCAN": -6.07, "LAK": -6.42, "HSE06": -6.06}, "η": {"r²SCAN": 0.17, "LAK": 0.13, "HSE06": 0.2}}, {"nucleus": "⁶⁷Zn of atom 58", "is": "the most changed metal within 4 Å", "neighbours": "O at 1.88, 1.88, 1.95 and 2.03 Å; nearest metal In at 2.96 Å", "from_the_defect_Å": 3.88, "in_the_perfect_film": "O at 1.89, 1.91, 1.94 and 1.99 Å; nearest metal In at 2.92 Å", "moved_from_there_Å": 0.14, "in_the_perfect_film_in_r²SCAN": {"C_Q_MHz": 31.0, "η": 0.15}, "C_Q_MHz": {"r²SCAN": 24.5, "LAK": 24.9, "HSE06": 25.1}, "η": {"r²SCAN": 0.61, "LAK": 0.6, "HSE06": 0.64}}], "other_atoms_within_4_Å": {"columns": "the atom (and its neighbours), its distance from the defect in Å, C_Q in MHz in the perfect film in r²SCAN, the same here in r²SCAN, LAK and HSE06, and η here in r²SCAN", "rows": ["O 133 (InGaZn, was InGaZn2) 2.24 -3.68 -4.36 -4.21 -4.46 0.73", "Zn 61 (4 O) 2.40 -21.9 27.8 28.6 28.1 0.23", "In 23 (6 O) 2.64 214 208 207 221 0.37", "O 73 (InGaZn2) 2.67 2.70 3.65 3.43 3.81 0.46", "In 22 (6 O) 2.72 206 299 297 315 0.80", "O 95 (In2Ga) 2.75 4.91 4.55 4.09 4.85 0.19", "Ga 47 (4 O) 2.92 -13.5 -12.3 -12.3 -12.9 0.81", "O 131 (In2Zn) 2.93 2.01 4.46 4.05 4.72 0.94", "O 94 (InGaZn2) 3.12 -3.70 3.97 3.75 4.06 0.82", "O 163 (InGa2) 3.32 5.63 5.86 5.41 6.13 0.33", "In 3 (5 O) 3.37 177 173 171 185 0.36", "O 113 (In2Zn2) 3.43 1.47 -1.42 -1.34 -1.35 0.48", "O 107 (In2Zn) 3.48 4.80 5.33 4.81 5.61 0.32", "Zn 67 (5 O) 3.61 -10.5 -5.9 -5.9 -6.3 0.55", "O 135 (In2Ga) 3.62 5.11 5.06 4.68 5.32 0.52", "Ga 25 (4 O) 3.67 7.5 10.6 10.5 10.9 0.48", "In 5 (4 O, was 5 O) 3.69 -310 242 237 256 0.95", "Zn 53 (4 O, was 5 O) 3.69 -17.7 17.5 18.0 18.1 0.77", "O 85 (In3Zn) 3.78 2.01 2.11 2.01 2.28 0.63", "O 101 (In3Zn) 3.81 -2.94 -3.17 -2.97 -3.32 0.52", "In 10 (5 O, was 4 O) 3.88 -187 -211 -208 -225 0.04"]}, "run_times": ["r²SCAN ground state, with core levels and field gradients, in VASP, 2 runs (168 to 169 atoms): 717 to 847 s each on 16 vCPUs (AMD EPYC, Intel Xeon).", "LAK ground state, with core levels and field gradients, in VASP (169 atoms): 639 s on 16 vCPUs (Intel Xeon).", "HSE06 ground state, with core levels and field gradients, in VASP (169 atoms): 3,149 s on 16 vCPUs (Intel Xeon)."]}